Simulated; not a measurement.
{"formula": "Ba3FeF9", "space_group": "Pnma", "property": "band gap", "method": {"name": "HSE06, without phonons or spin–orbit coupling", "program": "dft", "known_error": "In our tests on 44 magnetic insulators of 3d metals, HSE06 missed the measured gap, mostly an edge of absorption, by 0.7 eV on average, and was usually too wide."}, "notes": ["The least direct gap is taken within one spin.", "Excitations within a partly filled d shell can absorb light far below this gap.", "The remaining notes are on the crystal's structure and ground state.", "r²SCAN+U can choose the wrong magnetic order, or give one to a crystal that really has none."], "caution": "The crystal's structure or ground state is in some doubt; see the notes after the results.", "structure": {"cell": {"a": 10.196, "b": 5.63, "c": 14.982}, "sites": [["Ba", "4c", 0.0534, 0.25, 0.1001], ["Ba", "4c", 0.1713, 0.25, 0.5398], ["Ba", "4c", 0.2646, 0.25, 0.8224], ["Fe", "4c", 0.479, 0.25, 0.1707], ["F", "4c", 0.1508, 0.25, 0.2736], ["F", "4c", 0.3211, 0.25, 0.0985], ["F", "4c", 0.3485, 0.25, 0.6546], ["F", "8d", 0.0483, 0.004, 0.4098], ["F", "8d", 0.0771, 0.5097, 0.7513], ["F", "8d", 0.1469, 0.0023, 0.9579]], "relaxed_in": "r²SCAN+U (U = 2.5 eV on Fe)", "starting_structure": "a guess, made by putting other elements into another crystal's structure, and relaxing or resizing it with learned potentials"}, "values": {"band_gap_eV": 5.27, "gap_type": "between opposite spins", "valence_top_at": "Γ", "conduction_bottom_at": "Γ", "least_direct_gap_eV": 5.44, "least_direct_gap_at": "Γ", "sizes_of_the_largest_moments_within_atomic_spheres_μB": {"Fe": 4.08, "F": 0.11}}, "ground_state": {"method": "r²SCAN+U", "program": "dft", "energy_above_hull_meV_per_atom": 3, "band_gap_eV": 3.93, "magnetic_order": "ferromagnetic", "kind_of_order_is_decided_in_this_method": false}, "notes_on_the_results": {"notes": ["The valence top is in the majority spin, and the conduction bottom in the other.", "The remaining notes are on the crystal's structure and ground state.", "The magnetic order is undecided, since the lowest states are too close to rank with confidence.", "The gap depends on the order: in r²SCAN+U and on the same k-points, another state, with opposed spins and no net moment, has a gap that is 0.06 eV wider."]}, "run_times": {"this_property": ["HSE06 single point with band energies (52 atoms, 6 k-points, bands at 7 k-points, spin-polarised): 77 s on 32 vCPUs (AMD EPYC)."]}}